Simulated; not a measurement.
{"material": "amorphous Y₀.₉Ta₀.₁O₁.₆ on monolayer MoSe₂", "family": "amorphous insulators on monolayer channels", "design": {"channel": "MoSe2", "host": "Y", "guest": "Ta", "share": 0.1, "nitrogen": 0}, "what": "one cell of amorphous Y₀.₉Ta₀.₁O₁.₆", "formula": "Ta4Y34O61", "method": "Quenched from the melt with the learned potential PET-MAD, which also gave the vibrations, and relaxed with its cell in r²SCAN (our DFT code). The gap with vibrations is from one snapshot, so its difference from the gap at rest is noisy. A gap is at Γ. It passes over one filled level for every 20 anions, and up to as many empty ones that are spread over fewer than ten atoms. The optical permittivity is from r²SCAN in VASP.", "check_against_measurements": {"summary": "This method failed its check, against 20 barriers for holes by photoemission on MoS₂ and WS₂ of one or more layers. A change of insulator was 1.31 eV off (root mean square), where 0.5 was allowed and predicting no change gives 1.28. The values were 1.0 eV off, and the worst, one each of TiO₂ and ZnO, 2.5 eV. Three changes of channel on silica were 0.95 eV off, against 0.57. Six conduction edges by internal photoemission were from 0.4 eV too low to 1.4 eV too high. These figures are from before hydrogen was tethered to the anions in the melt. The channel's gap, which the barrier for electrons subtracts, is unchecked, as are the density, the permittivity and the bonds.", "properties": {}}, "caveats": ["By our own rule, a cell is partly crystallised if its cations' strongest Bragg peak is over half a perfect crystal's. Glassy ones have 0.15 to 0.4 of it, and some lie between.", "The hybrid's gaps of these glasses can miss those of real films by about 2 eV either way. Silica's is 9.9 eV against a measured 8.9 (Afanas'ev and Stesmans, 2000)."], "quench_ps": 13.8, "partly_crystallised": false, "density_g_cm3": 5.279, "optical_permittivity_zz": 3.822, "gap_ev": {"r2scan": 4.237, "hse06": 5.235, "dielectric_dependent_pbe0": 6.085, "dielectric_dependent_pbe0_with_vibrations": 5.834}, "cations": {"Ta": {"anions_around": 5.75, "median_bond_angstrom": 1.967}, "Y": {"anions_around": 6.559, "median_bond_angstrom": 2.316}}, "largest_force_left_ev_angstrom": 0.047, "structure_from_learned_potential": {"lattice_angstrom": [[11.502, 0.0, 0.0], [0.0, 11.502, 0.0], [0.0, 0.0, 11.502]], "sites_fractional": [["Y", 0.0777, 0.4975, 0.854], ["Y", 0.5291, 0.7257, 0.9255], ["O", 0.6686, 0.9668, 0.4917], ["Ta", 0.7845, 0.2445, 0.1196], ["Y", 0.9262, 0.758, 0.3282], ["O", 0.6803, 0.4033, 0.7552], ["Y", 0.1868, 0.8662, 0.3606], ["Y", 0.0435, 0.2396, 0.0136], ["O", 0.3542, 0.7766, 0.3071], ["O", 0.0752, 0.3462, 0.1716], ["Y", 0.2237, 0.6838, 0.1354], ["O", 0.4195, 0.3762, 0.7382], ["O", 0.5756, 0.9168, 0.0], ["Y", 0.9928, 0.9714, 0.1453], ["O", 0.6998, 0.6154, 0.6382], ["O", 0.6119, 0.8306, 0.7863], ["O", 0.6769, 0.1186, 0.1319], ["Y", 0.9761, 0.5083, 0.1773], ["O", 0.2493, 0.5588, 0.5012], ["O", 0.1182, 0.8566, 0.9425], ["Y", 0.6961, 0.0156, 0.2976], ["Y", 0.2637, 0.0171, 0.6363], ["Y", 0.7294, 0.1287, 0.5688], ["O", 0.064, 0.159, 0.8087], ["O", 0.7626, 0.7528, 0.9896], ["O", 0.1287, 0.8819, 0.68], ["O", 0.8781, 0.2583, 0.5752], ["O", 0.2423, 0.2049, 0.6419], ["Y", 0.2608, 0.3864, 0.2212], ["O", 0.3559, 0.5512, 0.1819], ["Y", 0.2821, 0.2756, 0.8254], ["O", 0.566, 0.5109, 0.3051], ["Ta", 0.2454, 0.9556, 0.0131], ["O", 0.1933, 0.8891, 0.1638], ["Ta", 0.0885, 0.5409, 0.451], ["Y", 0.8198, 0.4646, 0.6363], ["Y", 0.8836, 0.3265, 0.3921], ["Y", 0.0464, 0.2835, 0.6643], ["O", 0.018, 0.7107, 0.1538], ["Y", 0.766, 0.4434, 0.9201], ["O", 0.1785, 0.4122, 0.7187], ["O", 0.1726, 0.6238, 0.9682], ["Y", 0.4593, 0.8781, 0.1686], ["Y", 0.5011, 0.1748, 0.0731], ["Y", 0.5614, 0.3457, 0.4194], ["Y", 0.7426, 0.9317, 0.8887], ["O", 0.6636, 0.0821, 0.7716], ["O", 0.4501, 0.1728, 0.8849], ["O", 0.4446, 0.9689, 0.64], ["O", 0.1739, 0.3548, 0.9517], ["O", 0.4039, 0.6713, 0.7892], ["O", 0.938, 0.5301, 0.363], ["O", 0.0121, 0.9279, 0.3268], ["O", 0.4149, 0.3257, 0.1251], ["O", 0.4871, 0.4842, 0.5338], ["O", 0.1295, 0.0728, 0.0327], ["Y", 0.6885, 0.61, 0.423], ["Y", 0.4752, 0.9137, 0.4521], ["O", 0.9891, 0.5626, 0.5871], ["O", 0.5565, 0.6942, 0.1136], ["Y", 0.6929, 0.8116, 0.6148], ["O", 0.1498, 0.5494, 0.2827], ["O", 0.8558, 0.2757, 0.9767], ["O", 0.7425, 0.189, 0.3779], ["O", 0.506, 0.0242, 0.2909], ["Y", 0.4049, 0.5996, 0.3827], ["O", 0.3453, 0.8017, 0.0096], ["O", 0.0869, 0.3733, 0.4755], ["O", 0.7386, 0.4287, 0.4646], ["O", 0.3716, 0.0345, 0.081], ["O", 0.827, 0.7494, 0.4879], ["O", 0.78, 0.6448, 0.2366], ["O", 0.2893, 0.9739, 0.4605], ["O", 0.9156, 0.1466, 0.1589], ["O", 0.9217, 0.5383, 0.9896], ["O", 0.6194, 0.834, 0.271], ["O", 0.9284, 0.4043, 0.7801], ["Y", 0.5256, 0.4877, 0.1155], ["Y", 0.5679, 0.2565, 0.7567], ["O", 0.8198, 0.8832, 0.1955], ["O", 0.0802, 0.7249, 0.4468], ["O", 0.292, 0.9728, 0.8459], ["O", 0.5752, 0.2293, 0.5715], ["Y", 0.025, 0.9764, 0.8172], ["O", 0.0398, 0.6837, 0.7928], ["Y", 0.5285, 0.5417, 0.712], ["Y", 0.9645, 0.729, 0.9699], ["Y", 0.986, 0.7551, 0.6228], ["Ta", 0.7088, 0.7595, 0.1495], ["O", 0.5431, 0.7307, 0.4843], ["O", 0.9121, 0.9408, 0.9666], ["O", 0.5925, 0.5455, 0.9284], ["O", 0.6487, 0.3339, 0.0487], ["Y", 0.3077, 0.3846, 0.5664], ["O", 0.8624, 0.8864, 0.7227], ["O", 0.8222, 0.3739, 0.2123], ["Y", 0.4891, 0.987, 0.8191], ["Y", 0.2318, 0.7461, 0.8287], ["O", 0.3624, 0.3598, 0.3811]]}, "structure_after_r2scan": {"lattice_angstrom": [[11.53, 0.331, 0.116], [0.331, 11.494, 0.029], [0.116, 0.029, 11.219]], "sites_fractional": [["Y", 0.0685, 0.5008, 0.8441], ["Y", 0.5369, 0.7329, 0.9292], ["O", 0.677, 0.9787, 0.4882], ["Ta", 0.764, 0.2375, 0.1285], ["Y", 0.9214, 0.7633, 0.329], ["O", 0.6928, 0.3987, 0.7625], ["Y", 0.1772, 0.8753, 0.3739], ["Y", 0.0286, 0.2468, 0.0489], ["O", 0.3554, 0.7959, 0.3282], ["O", 0.0746, 0.3364, 0.2086], ["Y", 0.2146, 0.682, 0.1299], ["O", 0.4373, 0.386, 0.7462], ["O", 0.5475, 0.926, 0.0078], ["Y", 0.981, 0.9701, 0.1464], ["O", 0.7083, 0.6083, 0.639], ["O", 0.6211, 0.847, 0.7963], ["O", 0.6849, 0.095, 0.093], ["Y", 0.9759, 0.5135, 0.1775], ["O", 0.2585, 0.5604, 0.4884], ["O", 0.1137, 0.8469, 0.9452], ["Y", 0.6865, 0.0219, 0.2931], ["Y", 0.2476, 0.0271, 0.646], ["Y", 0.7736, 0.0956, 0.6013], ["O", 0.0676, 0.1054, 0.71], ["O", 0.7444, 0.7619, 0.9987], ["O", 0.1378, 0.8574, 0.6759], ["O", 0.9027, 0.2493, 0.5487], ["O", 0.2717, 0.2148, 0.6709], ["Y", 0.2644, 0.3842, 0.2471], ["O", 0.3529, 0.5577, 0.2033], ["Y", 0.3017, 0.3013, 0.8471], ["O", 0.5728, 0.5123, 0.3021], ["Ta", 0.2291, 0.9547, 0.0091], ["O", 0.1803, 0.8935, 0.1707], ["Ta", 0.0964, 0.5359, 0.4493], ["Y", 0.8272, 0.4443, 0.6302], ["Y", 0.8985, 0.3156, 0.3613], ["Y", 0.0697, 0.2825, 0.6526], ["O", 0.0119, 0.7129, 0.1522], ["Y", 0.7733, 0.4341, 0.9316], ["O", 0.1948, 0.4248, 0.7211], ["O", 0.1831, 0.6093, 0.9605], ["Y", 0.4392, 0.8858, 0.1698], ["Y", 0.4863, 0.1647, 0.0886], ["Y", 0.5816, 0.3389, 0.4181], ["Y", 0.722, 0.9615, 0.929], ["O", 0.68, 0.0831, 0.7781], ["O", 0.4585, 0.1715, 0.8879], ["O", 0.4411, 0.9722, 0.6347], ["O", 0.1426, 0.3429, 0.9451], ["O", 0.4183, 0.6825, 0.7899], ["O", 0.9436, 0.51, 0.371], ["O", 0.9966, 0.9308, 0.3364], ["O", 0.39, 0.3315, 0.1036], ["O", 0.4994, 0.4908, 0.535], ["O", 0.1, 0.0694, 0.0118], ["Y", 0.6944, 0.601, 0.4292], ["Y", 0.4658, 0.9248, 0.4494], ["O", 1.0, 0.5516, 0.5936], ["O", 0.5469, 0.6999, 0.1257], ["Y", 0.6856, 0.8134, 0.6134], ["O", 0.142, 0.5487, 0.2739], ["O", 0.8472, 0.2523, 0.978], ["O", 0.7158, 0.2204, 0.3038], ["O", 0.4989, 0.0509, 0.2694], ["Y", 0.4175, 0.6139, 0.3889], ["O", 0.3374, 0.8008, 0.0165], ["O", 0.1331, 0.371, 0.4734], ["O", 0.75, 0.4193, 0.4542], ["O", 0.3405, 0.045, 0.0799], ["O", 0.8242, 0.741, 0.4896], ["O", 0.7818, 0.6463, 0.2443], ["O", 0.2767, 0.9925, 0.4611], ["O", 0.9099, 0.1459, 0.1869], ["O", 0.918, 0.5402, 0.9867], ["O", 0.6034, 0.85, 0.2768], ["O", 0.9384, 0.3863, 0.776], ["Y", 0.5148, 0.4891, 0.1173], ["Y", 0.5837, 0.2547, 0.7577], ["O", 0.8081, 0.8826, 0.1981], ["O", 0.0769, 0.7193, 0.4419], ["O", 0.2883, 0.963, 0.8435], ["O", 0.6271, 0.2248, 0.5741], ["Y", 0.0126, 0.9597, 0.8012], ["O", 0.0182, 0.6915, 0.7972], ["Y", 0.5414, 0.5419, 0.718], ["Y", 0.9462, 0.7341, 0.9713], ["Y", 0.9821, 0.7494, 0.6177], ["Ta", 0.6956, 0.7601, 0.1624], ["O", 0.5493, 0.7409, 0.4898], ["O", 0.9013, 0.933, 0.965], ["O", 0.6, 0.5473, 0.9371], ["O", 0.6322, 0.3282, 0.0656], ["Y", 0.3261, 0.3895, 0.571], ["O", 0.8652, 0.9112, 0.6839], ["O", 0.838, 0.3814, 0.1751], ["Y", 0.4801, 0.9912, 0.8153], ["Y", 0.2352, 0.7413, 0.8233], ["O", 0.3883, 0.3395, 0.3862]]}, "run_times": ["r²SCAN and HSE06 on the channel in our DFT code, 2 runs (3 to 12 atoms): 10 to 58 s each on 16 vCPUs (AMD EPYC).", "melt, quench and vibrations of the glass with PET-MAD, 6 runs (99 atoms): 1,136 to 1,350 s each on 4 vCPUs (AMD EPYC, Intel Xeon).", "r²SCAN relaxation of the glass in our DFT code, 6 runs (99 atoms): 85 to 481 s each on 16 vCPUs (AMD EPYC, Intel Xeon).", "levels of the glass in our DFT code, once with HSE06 and twice with dielectric-dependent PBE0, 6 runs (99 atoms): 173 to 335 s each on 16 vCPUs (AMD EPYC).", "melt and quench of the film with PET-MAD, 16 runs (126 atoms): 772 to 1,404 s each on 4 vCPUs (AMD EPYC, Intel Xeon).", "relaxation of the sheet on the film with PET-MAD and D3, 16 runs (162 atoms): 324 to 1,175 s each on 4 vCPUs (AMD EPYC, Intel Xeon).", "r²SCAN+rVV10 relaxation of the stack in our DFT code, 16 runs (162 atoms): 83 to 150 s each on 16 vCPUs (AMD EPYC)."]}